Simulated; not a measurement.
{"formula": "C14H8N2O6U", "space_group": "P-1", "property": "magnetic ground state among collinear orders", "method": {"name": "r²SCAN+rVV10", "program": "dft", "known_error": "On compounds of Ce, Yb and the actinides in our tests, it told rightly whether a magnet has a net moment or is an antiferromagnet in 29 of 41, and gave moments to 30 of 43 that have no magnetic order."}, "notes": ["The values leave out spin–orbit coupling.", "The gap in r²SCAN+rVV10 is typically 20 to 30% too narrow, by our tests.", "With spin–orbit coupling a gap in r²SCAN+rVV10 is usually too narrow, so it needn't be nearer the real one than the gap without."], "structure": {"cell": {"a": 5.005, "b": 5.54, "c": 12.933, "alpha": 96.21, "beta": 92.63, "gamma": 109.87}, "sites": [["N", "2i", 0.4147, 0.061, 0.4974], ["H", "2i", 0.1331, 0.3634, 0.5091], ["H", "2i", 0.1017, 0.658, 0.667], ["H", "2i", 0.3228, 0.9122, 0.3089], ["H", "2i", 0.3534, 0.623, 0.153], ["U", "1a", 0, 0, 0], ["C", "2i", 0.2265, 0.5328, 0.671], ["C", "2i", 0.2431, 0.3708, 0.5842], ["C", "2i", 0.3618, 0.7075, 0.8594], ["C", "2i", 0.3751, 0.5363, 0.7655], ["C", "2i", 0.408, 0.2128, 0.5911], ["C", "2i", 0.4469, 0.7867, 0.3135], ["C", "2i", 0.4635, 0.6247, 0.2271], ["O", "2i", 0.0208, 0.764, 0.0796], ["O", "2i", 0.1716, 0.8099, 0.8603], ["O", "2i", 0.4555, 0.2528, 0.0632]], "relaxed_in": "r²SCAN+rVV10", "starting_structure": "a measured one from the Crystallography Open Database"}, "values": {"magnetic_order": "none", "kind_of_order_is_decided_in_this_method": true, "net_moment_μB_per_formula_unit": 0.0}, "ground_state": {"method": "r²SCAN+rVV10", "program": "dft", "energy_above_hull_meV_per_atom": 260}, "notes_on_the_results": {"notes": ["Its volume ends 6% smaller than in the measured structure from which it began. The calculation leaves out thermal and zero-point expansion.", "No moments survive from a start with parallel spins."]}}